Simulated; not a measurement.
{"formula": "CsYTe3O8", "space_group": "R-3", "property": "relaxed structure and ground state", "method": {"name": "PBE", "program": "VASP 6.6.1", "in_general": "The crystal is relaxed with density functional theory in VASP, a plane-wave PAW code, using PBE, a GGA functional, with spin. DFT starts from a learned potential's guess (PET-MAD or PET-OMat) where that lies near the starting structure, and from the starting structure too where the guess goes far. A few collinear magnetic orders are tried wherever a moment survives, and the relaxation keeps the starting symmetry unless such an order lowers it. All this is at 0 K, for perfectly ordered crystals, without zero-point energy, spin–orbit coupling, a Hubbard U or long-range dispersion forces. VASP gives the energies, forces and stresses, and our own optimiser moves the atoms and the cell, with the stress corrected for the finite cutoff."}, "values": {"volume_Å3_per_atom": 18.23, "density_g_per_cm3": 5.13, "formation_energy_eV_per_atom": -1.688, "band_gap_eV": 3.41, "least_direct_gap_eV": 3.46, "magnetic_order": "none"}, "structure": {"cell": {"a": 7.452, "c": 29.565}, "sites": [["Cs", "6c", 0, 0, 0.1427], ["Y", "3a", 0, 0, 0], ["Y", "3b", 0, 0, 0.5], ["Te", "18f", 0.0006, 0.4907, 0.9393], ["O", "6c", 0, 0, 0.2606], ["O", "6c", 0, 0, 0.383], ["O", "18f", 0.0088, 0.2464, 0.9522], ["O", "18f", 0.0432, 0.5406, 0.1234]], "relaxed_in": "PBE", "starting_structure": "a measured one from the Crystallography Open Database", "before_relaxation": {"space_group": "R-3", "cell": {"a": 7.377, "c": 28.933}, "sites": [["Cs", "6c", 0, 0, 0.1426], ["Y", "3a", 0, 0, 0], ["Y", "3b", 0, 0, 0.5], ["Te", "18f", 0.0017, 0.4951, 0.94], ["O", "6c", 0, 0, 0.2593], ["O", "6c", 0, 0, 0.3819], ["O", "18f", 0.0063, 0.2477, 0.9513], ["O", "18f", 0.0424, 0.5274, 0.1228]]}}, "measured": ["Measured at 298 K: a = 7.377 Å and c = 28.933 Å (Kim et al., Inorganic Chemistry, 2014; COD 4341956). The relaxed volume is 4.3% larger. In the measured cell, the relaxed fractional coordinates put every atom within 0.10 Å of its measured place."], "notes_on_the_results": {"notes": ["Relaxed CsYTe₃O₈: space group R-3, 26 atoms in the primitive cell, 18.23 Å³ per atom, 5.13 g/cm³", "Neighbours: Cs has 13 O at 3.14 to 3.92 Å. Y1 and Y2 have 6 O at 2.27 to 2.29 Å [YO₆ octahedron, angles 86 to 94°]. Te has 4 O (1 at 1.88, 1 at 1.89 and 2 at 2.18 Å, the nearest two 100° apart). O1 has 3 Te at 2.18 Å and 1 Cs at 3.49 Å. O2 has 3 Te at 2.18 Å. O3 has 1 Te at 1.89 Å, 1 Y at 2.29 Å and 1 Cs at 3.34 Å. O4 has 1 Te at 1.88 Å, 1 Y at 2.27 Å and 3 Cs (1 at 3.14, 1 at 3.64 and 1 at 3.92 Å). The shortest Cs–Te distance is 4.38 Å.", "Formation energy: −1.688 eV per atom, from bcc Cs (space group Im-3m), hcp Y (space group P6_3/mmc), trigonal Te (space group P3_121) and O₂ molecules.", "Magnetism: no moments survive from a start with parallel spins.", "Band gap (PBE): 3.41 eV, indirect, from a point near k = (0, 0.36, 0.5) to a point near k = (0.64, −0.3, 0.51). The least direct gap is 3.46 eV, at a point near k = (0.43, −0.14, 0.25). Here k is in the reciprocal axes of the conventional cell."]}, "run_times": {"this_calculation": ["VASP, PBE single point, 2 runs (26 atoms): 83 s (16 k-points, spin-polarised, light settings) and 1.8 min (49 k-points) on 32 vCPUs.", "The learned potential PET-OMat, finite-difference Hessian to precondition DFT's relaxation (26 atoms): 10 s on 4 vCPUs (Intel Xeon).", "VASP, PBE relaxation (26 atoms, 16 k-points, 5 steps): 3.2 min on 32 vCPUs (AMD EPYC).", "VASP, PBE single point with band energies (26 atoms, 25 k-points, bands at 127 k-points): 4.8 min on 32 vCPUs (Intel Xeon).", "Together these used 5.9 vCPU-hours."]}}